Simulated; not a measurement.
{"formula": "Mg5MnSe6", "space_group": "C2/m", "property": "Bader charges", "method": {"name": "r²SCAN, with Bader's analysis of the density", "program": "our DFT code", "known_error": "In our tests on over 100 crystals, our DFT code's and VASP's mean charges of an element differed by 0.01 e in the median, and by about 0.3 e at most, in perchlorates, where our DFT code's match a calculation with all the electrons."}, "notes": ["A Bader charge is not an oxidation state: in a salt it's usually smaller, and in an alloy it also counts how the atoms share the space.", "Our own script averages the atoms' charges, and gives any maximum of the density on a bond between two like atoms of a non-metal or metalloid to those atoms.", "The remaining notes are on the crystal's structure and ground state.", "r²SCAN can choose the wrong magnetic order, or give one to a crystal that really has none."], "caution": "The crystal's structure or ground state is in some doubt; see the notes after the results.", "values": {"mean_charges_e": {"Mg": 1.69, "Mn": 1.22, "Se": -1.61}, "mean_basin_volumes_Å3": {"Mg": 6.1, "Mn": 12.5, "Se": 33.7}}, "structure": {"cell": {"a": 6.698, "b": 11.601, "c": 6.698, "beta": 109.46}, "sites": [["Mg", "2a", 0, 0, 0], ["Mg", "4g", 0, 0.3337, 0], ["Mg", "4h", 0, 0.1668, 0.5], ["Mn", "2d", 0, 0.5, 0.5], ["Se", "4i", 0.2504, 0, 0.7493], ["Se", "8j", 0.2495, 0.3336, 0.7495]], "relaxed_in": "r²SCAN", "starting_structure": "a calculated one from the Alexandria database"}, "ground_state": {"method": "r²SCAN", "program": "our DFT code", "energy_above_hull_meV_per_atom": 20, "magnetic_order": "antiferromagnetic"}, "notes_on_the_results": {"notes": ["The remaining notes are on the crystal's structure and ground state.", "Without a U, the gap in r²SCAN of a compound with moments on an open d shell can be several times too narrow."]}, "run_times": {"this_property": ["Our DFT code, r²SCAN single point with Bader charges (24 atoms, 96 k-points, spin-polarised): 52 s on 16 vCPUs (AMD EPYC)."]}}